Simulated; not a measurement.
{"material": "amorphous SiO₂/largely crystalline HfO₂ with an oxide layer of 50% Ce and 50% Sn", "family": "dipole layers between amorphous silica and largely crystalline hafnia", "design": {"dopant": "Sn", "codopant": "Ce", "share": 50}, "added_cations_1e14_per_cm2": {"Ce": 3.63, "Sn": 3.63}, "method": "Learned potentials made this structure. NEP89 quenched the two films, and PET-MAD relaxed them, and then, with every mass set to 25 u, melted the middle of the stack at 5000 K, held it at 3200 K for 4.5 ps, cooled it to 1400 K in 9 ps and then to 100 K, and relaxed it. r²SCAN at 500 eV (PAW, Γ point, dipole correction) then relaxed it for up to 12 steps, towards 0.12 eV/Å. Atoms tagged 0 stayed where the potentials put them, and those tagged 2 moved as one body. The undoped stacks' and crystalline oxides' values were calculated beforehand in the DFT code, with the same PAW files. A threshold shift is the vacuum step of a blank, which is the same stack with a layer of HfO₂, less this stack's.", "check_against_measurements": "This method missed its check: for six elements, differences between mean shifts were 0.32 V off, where 0.25 was allowed and predicting no change gives 0.44. That supports a large change's direction, and not its size. The other quantities are unchecked. No measured shift was compared for Ce. No measured shift was compared for Sn.", "limits": "There is no silicon channel, gate metal or fixed charge, and the layer was put at the interface by hand. The potentials have no explicit long-range electrostatics. PET-MAD's energies favour large dipoles more than r²SCAN's do, so it probably exaggerates differences between layers. The slab's free faces can set its gap. The melt's height is fixed by an assumed volume for each oxide, which the added thickness mostly repeats.", "note": "This is one small glass. Its step scatters from glass to glass by 0.6 to 1.2 V, depending on the layer, so only the mean of many is a prediction. A state's shares are as the DFT code divides it among the atoms, and another division would give other shares.", "zero_of_the_shifts": "The blank only adds HfO₂ to HfO₂, which should shift nothing, yet its vacuum step lies 0.26 ± 0.05 V from that of the stack with no layer, for an unknown cause. So the zero of these shifts is unsure by about that much, and those from the blank were mostly more negative than the measured ones.", "threshold_shift_of_all_cells_V": {"mean": -0.331, "standard_error": 0.055, "cells": 119, "mean_from_the_stack_with_no_layer": -0.073}, "r2SCAN": {"vacuum_step_hafnia_less_silica_eV": -0.278, "slab_gap_eV": 1.207, "highest_filled_state_shares": {"O": 0.95, "Si": 0.0, "Hf": 0.05, "Sn": 0.0, "Ce": 0.0}, "lowest_empty_state_shares": {"O": 0.04, "Si": 0.0, "Hf": 0.0, "Sn": 0.0, "Ce": 0.96}, "threshold_shift_V": -0.518, "largest_force_left_eV_per_angstrom": 0.055, "dopants": {"Ce": {"effective_coordination_number": 4.76, "oxygen_bond_angstrom": 2.218, "share_of_its_oxygens_on_Si": 0.24, "share_of_its_oxygens_on_Hf": 0.62}, "Sn": {"effective_coordination_number": 4.61, "oxygen_bond_angstrom": 2.023, "share_of_its_oxygens_on_Si": 0.29, "share_of_its_oxygens_on_Hf": 0.65}}, "Si_O_Si_bridges": 42, "oxygens_on_one_Si": 12, "O_O_bonds": 0}, "structure_from_the_learned_potentials": {"cell_angstrom": [10.5, 10.5, 29.0], "elements": "O Si O O Si O O O Si O O O Si Si O O Si O O Si Si Si O O O O O O O Si Si O O Si O Si Si O Si O O O O O O O Si O O Si O Si O Si O Si O O O Si O O O Si O O Si Si O O O O O O Hf O O Hf O Hf O Hf O O Hf O O O O O O Hf O O Hf Hf O O Hf O Hf O O O O O O Hf Hf Hf O Hf O Hf Hf O Hf O O O O Hf O O O Hf Hf O O Hf O O O Hf O O Hf O O O Hf O O O O Sn O O O Sn O O O O O O Ce Ce Sn O Ce Ce O O O O O Sn", "tags": "111010011110011110000000011011011100110100001000111110100110100100001011222122221211212122112121111122112111112221121122112212211222121112221221111111111111111111111111", "positions_angstrom": [[1.41, 5.675, 12.706], [9.83, 9.44, 12.15], [5.973, 6.157, 9.028], [5.727, 4.44, 7.248], [2.233, 9.294, 12.906], [9.86, 3.636, 5.849], [4.069, 10.345, 7.587], [7.381, 7.802, 10.26], [3.217, 1.055, 11.312], [6.674, 3.678, 9.451], [5.841, 7.388, 12.413], [3.89, 1.062, 5.245], [5.192, 7.603, 6.033], [5.984, 0.857, 10.841], [0.779, 4.852, 9.944], [3.262, 5.718, 9.112], [1.589, 5.989, 9.192], [2.062, 2.992, 5.598], [9.553, 6.292, 6.007], [6.739, 4.906, 8.406], [4.602, 10.347, 6.042], [10.162, 10.208, 6.475], [0.714, 2.523, 7.785], [4.682, 3.587, 5.161], [3.867, 2.398, 7.503], [8.774, 8.702, 13.156], [3.67, 0.473, 16.652], [0.279, 1.008, 5.677], [8.81, 2.164, 8.882], [8.466, 8.623, 9.351], [3.622, 2.554, 5.884], [1.677, 7.261, 10.255], [4.751, 1.526, 11.746], [6.003, 8.173, 11.059], [6.201, 0.14, 6.21], [4.479, 6.776, 8.876], [8.084, 10.34, 16.939], [0.39, 1.6, 10.296], [4.22, 1.172, 8.529], [3.116, 1.227, 9.708], [7.399, 4.626, 5.273], [4.439, 8.884, 5.335], [8.222, 4.952, 7.72], [5.248, 6.187, 5.238], [5.64, 1.098, 9.269], [1.017, 6.368, 7.714], [5.783, 4.693, 5.656], [9.318, 7.638, 8.342], [4.17, 8.251, 15.631], [0.485, 1.797, 11.906], [2.958, 10.002, 11.629], [8.305, 8.364, 14.733], [6.658, 8.176, 14.846], [8.778, 4.847, 6.173], [6.029, 9.791, 11.188], [7.301, 9.563, 6.712], [8.658, 9.953, 5.934], [2.117, 1.89, 12.129], [1.373, 8.626, 16.4], [10.303, 7.266, 7.098], [7.357, 1.647, 11.058], [10.142, 0.188, 8.029], [4.367, 7.405, 7.403], [7.909, 2.821, 10.05], [7.586, 9.566, 8.315], [0.325, 8.695, 6.444], [10.347, 1.604, 8.796], [0.586, 2.57, 6.169], [0.004, 3.098, 12.705], [6.732, 8.081, 6.31], [9.379, 9.294, 10.559], [4.556, 7.761, 10.212], [8.91, 9.487, 21.825], [5.41, 6.764, 22.024], [1.911, 8.239, 23.41], [0.223, 8.147, 19.79], [3.652, 1.843, 23.834], [0.157, 0.402, 22.304], [5.403, 4.235, 21.827], [0.157, 5.651, 22.311], [0.615, 4.619, 15.274], [5.412, 8.238, 23.414], [1.822, 2.531, 19.495], [3.274, 5.954, 15.465], [7.158, 0.4, 22.311], [5.332, 1.42, 18.8], [7.156, 1.84, 23.839], [6.501, 9.927, 17.322], [0.16, 9.534, 23.777], [1.908, 6.764, 22.022], [8.721, 3.904, 10.868], [8.983, 4.719, 19.611], [1.907, 1.515, 22.018], [4.535, 6.318, 17.611], [8.904, 2.987, 23.415], [5.397, 6.048, 19.401], [5.774, 5.256, 14.984], [6.003, 4.42, 18.217], [6.747, 2.568, 18.036], [0.773, 8.725, 12.428], [1.904, 2.986, 23.411], [7.163, 9.534, 23.787], [7.262, 5.684, 20.228], [8.998, 6.354, 18.326], [3.66, 7.094, 23.834], [5.732, 2.753, 16.226], [7.212, 10.448, 20.187], [3.321, 1.63, 18.444], [2.778, 7.378, 17.068], [1.828, 4.529, 19.304], [0.156, 1.84, 23.835], [3.658, 5.651, 22.309], [8.909, 6.765, 22.023], [5.494, 2.498, 14.276], [5.494, 9.836, 19.644], [8.907, 1.517, 22.022], [4.643, 4.575, 16.531], [0.245, 5.404, 20.28], [3.662, 9.537, 23.785], [0.161, 7.092, 23.838], [8.141, 1.463, 16.984], [1.731, 9.452, 19.744], [5.415, 9.485, 21.829], [5.408, 1.513, 22.025], [0.31, 1.418, 16.26], [8.911, 8.238, 23.412], [7.157, 5.65, 22.312], [7.347, 2.768, 13.824], [8.983, 5.141, 13.463], [3.657, 0.401, 22.308], [7.148, 4.283, 23.788], [1.914, 9.486, 21.824], [2.16, 10.292, 14.135], [5.404, 2.988, 23.413], [8.273, 2.851, 19.297], [10.485, 3.878, 18.336], [1.698, 0.01, 16.059], [8.898, 4.237, 21.83], [7.162, 7.09, 23.839], [1.904, 4.235, 21.828], [5.031, 6.874, 14.215], [0.15, 4.282, 23.784], [3.653, 4.286, 23.785], [9.209, 7.256, 15.466], [3.63, 3.352, 14.745], [5.237, 9.852, 15.778], [6.1, 7.973, 19.375], [8.47, 9.834, 15.467], [3.989, 5.449, 12.843], [2.317, 4.732, 14.208], [5.464, 0.56, 14.302], [1.431, 5.982, 17.683], [3.578, 0.193, 20.124], [0.166, 0.332, 20.198], [3.162, 7.971, 13.135], [3.304, 3.564, 17.775], [9.205, 3.228, 14.687], [8.731, 8.353, 19.721], [2.907, 6.625, 11.678], [1.701, 0.306, 18.173], [10.294, 1.67, 18.491], [9.912, 5.297, 11.766], [3.578, 5.514, 20.107], [9.086, 9.794, 18.062], [3.144, 8.406, 18.75], [8.685, 4.328, 16.322], [10.14, 0.515, 12.495], [10.045, 5.809, 16.662]]}, "structure_after_r2SCAN": {"cell_angstrom": [10.5, 10.5, 29.0], "elements": "O Si O O Si O O O Si O O O Si Si O O Si O O Si Si Si O O O O O O O Si Si O O Si O Si Si O Si O O O O O O O Si O O Si O Si O Si O Si O O O Si O O O Si O O Si Si O O O O O O Hf O O Hf O Hf O Hf O O Hf O O O O O O Hf O O Hf Hf O O Hf O Hf O O O O O O Hf Hf Hf O Hf O Hf Hf O Hf O O O O Hf O O O Hf Hf O O Hf O O O Hf O O Hf O O O Hf O O O O Sn O O O Sn O O O O O O Ce Ce Sn O Ce Ce O O O O O Sn", "tags": "111010011110011110000000011011011100110100001000111110100110100100001011222122221211212122112121111122112111112221121122112212211222121112221221111111111111111111111111", "positions_angstrom": [[1.484, 5.736, 12.72], [9.922, 9.484, 12.1], [5.979, 6.165, 9.017], [5.727, 4.44, 7.248], [2.333, 9.382, 12.853], [9.86, 3.636, 5.849], [4.069, 10.345, 7.587], [7.407, 7.83, 10.224], [3.25, 1.134, 11.284], [6.686, 3.694, 9.463], [5.961, 7.468, 12.378], [3.89, 1.062, 5.245], [5.192, 7.603, 6.033], [6.005, 0.904, 10.813], [0.818, 4.866, 9.947], [3.276, 5.711, 9.093], [1.616, 5.996, 9.185], [2.062, 2.992, 5.598], [9.553, 6.292, 6.007], [6.739, 4.906, 8.406], [4.602, 10.347, 6.042], [10.162, 10.208, 6.475], [0.714, 2.523, 7.785], [4.682, 3.587, 5.161], [3.867, 2.398, 7.503], [8.895, 8.711, 13.091], [3.979, 0.681, 16.546], [0.279, 1.008, 5.677], [8.817, 2.176, 8.874], [8.495, 8.65, 9.338], [3.622, 2.554, 5.884], [1.715, 7.285, 10.223], [4.783, 1.606, 11.698], [6.037, 8.226, 11.01], [6.201, 0.14, 6.21], [4.479, 6.776, 8.876], [8.355, 10.561, 16.788], [0.406, 1.629, 10.285], [4.22, 1.172, 8.529], [3.112, 1.292, 9.685], [7.399, 4.626, 5.273], [4.439, 8.884, 5.335], [8.222, 4.952, 7.72], [5.248, 6.187, 5.238], [5.651, 1.12, 9.24], [1.017, 6.368, 7.714], [5.783, 4.693, 5.656], [9.318, 7.638, 8.342], [4.341, 8.477, 15.515], [0.513, 1.856, 11.891], [3.036, 10.07, 11.56], [8.489, 8.45, 14.694], [6.837, 8.311, 14.821], [8.778, 4.847, 6.173], [6.04, 9.838, 11.143], [7.301, 9.563, 6.712], [8.658, 9.953, 5.934], [2.145, 1.958, 12.097], [1.638, 8.889, 16.415], [10.303, 7.266, 7.098], [7.388, 1.666, 11.039], [10.142, 0.188, 8.029], [4.367, 7.405, 7.403], [7.941, 2.856, 10.053], [7.586, 9.566, 8.315], [0.325, 8.695, 6.444], [10.347, 1.604, 8.796], [0.586, 2.57, 6.169], [0.032, 3.148, 12.697], [6.732, 8.081, 6.31], [9.441, 9.308, 10.521], [4.582, 7.78, 10.198], [9.22, 9.755, 21.707], [5.72, 7.032, 21.907], [2.221, 8.507, 23.292], [0.548, 8.417, 19.659], [3.962, 2.111, 23.716], [0.467, 0.67, 22.186], [5.713, 4.503, 21.71], [0.467, 5.919, 22.193], [0.773, 4.739, 15.286], [5.722, 8.506, 23.297], [2.128, 2.785, 19.409], [3.458, 6.135, 15.414], [7.468, 0.668, 22.194], [5.67, 1.688, 18.662], [7.466, 2.108, 23.721], [6.79, 10.126, 17.21], [0.47, 9.802, 23.66], [2.218, 7.032, 21.904], [8.754, 3.938, 10.857], [9.265, 4.954, 19.54], [2.217, 1.783, 21.9], [4.861, 6.595, 17.478], [9.214, 3.255, 23.297], [5.706, 6.322, 19.285], [5.935, 5.393, 14.846], [6.241, 4.648, 18.141], [7.073, 2.849, 17.873], [0.881, 8.801, 12.369], [2.214, 3.254, 23.294], [7.473, 9.802, 23.67], [7.552, 5.919, 20.116], [9.277, 6.605, 18.272], [3.97, 7.362, 23.716], [5.958, 2.976, 16.131], [7.543, 10.685, 20.054], [3.644, 1.888, 18.348], [3.036, 7.61, 17.02], [2.131, 4.776, 19.243], [0.467, 2.107, 23.717], [3.968, 5.919, 22.191], [9.219, 7.033, 21.906], [5.642, 2.676, 14.206], [5.809, 10.1, 19.528], [9.217, 1.785, 21.904], [4.895, 4.803, 16.479], [0.534, 5.652, 20.172], [3.972, 9.804, 23.668], [0.471, 7.36, 23.721], [8.384, 1.685, 16.744], [2.053, 9.729, 19.637], [5.725, 9.753, 21.711], [5.718, 1.781, 21.907], [0.582, 1.626, 16.18], [9.221, 8.506, 23.294], [7.467, 5.918, 22.195], [7.473, 2.955, 13.713], [9.092, 5.229, 13.499], [3.967, 0.669, 22.19], [7.458, 4.55, 23.671], [2.224, 9.754, 21.707], [2.291, 10.417, 14.047], [5.714, 3.256, 23.296], [8.6, 3.073, 19.148], [10.787, 4.154, 18.218], [1.996, 0.237, 15.986], [9.209, 4.505, 21.713], [7.472, 7.358, 23.722], [2.215, 4.503, 21.71], [5.164, 7.024, 14.154], [0.46, 4.55, 23.667], [3.963, 4.554, 23.668], [9.417, 7.366, 15.43], [3.771, 3.476, 14.677], [5.509, 10.008, 15.679], [6.437, 8.241, 19.276], [8.718, 9.954, 15.345], [4.077, 5.561, 12.795], [2.461, 4.868, 14.226], [5.713, 0.731, 14.216], [1.692, 6.227, 17.607], [3.893, 0.47, 20.006], [0.46, 0.574, 20.074], [3.252, 8.06, 13.09], [3.545, 3.81, 17.663], [9.287, 3.346, 14.707], [9.053, 8.67, 19.612], [2.926, 6.692, 11.675], [2.024, 0.591, 18.078], [10.594, 1.932, 18.363], [9.962, 5.348, 11.766], [3.881, 5.787, 19.98], [9.378, 10.094, 17.93], [3.478, 8.664, 18.673], [8.811, 4.457, 16.41], [10.188, 0.556, 12.464], [10.271, 5.921, 16.654]]}, "run_times": ["melt and quench of 2 cells with the learned potential PET-MAD, 64 runs (168 atoms): 2,200 to 5,643 s each on 4 vCPUs (AMD EPYC, Intel Xeon).", "r²SCAN relaxation, 127 runs (168 atoms): 482 to 7,716 s each on 16 vCPUs (AMD EPYC, Intel Xeon).", "HSE06 single point, 4 runs (168 atoms): 494 to 1,278 s each on 16 vCPUs (AMD EPYC, Intel Xeon)."]}